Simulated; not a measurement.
{"series": "Loss of a proton from Zr(IV) with n × silicate, at a net charge of 0", "what_changes": "the number of ligands, n", "about": "These values are gathered from the members' own records, and the series may have further members that aren't given here. A pair of members is compared in the methods that have both. The methods disagree on it if two put it in opposite orders, each by more than any stated margin, and it's otherwise too close to tell if one is within that margin. Signs are counted likewise. A percentage is null where the mean size is within the margin. Agreement between methods doesn't show that they're right.", "quantities": [{"quantity": "pKa, with 12 outer waters", "methods_and_checks": ["Single points in def2-TZVPD and SMD water, with any CCSD(T) in a local approximation (DLPNO) and near its basis limit, on B3LYP-D4's structures and vibrations of the lowest forms that a learned potential proposed, at 25 °C. Any CCSD(T) has ωB97M-V's outer waters. All methods share their arrangements, which scatter by about 6 kJ/mol a solute, so small differences between members may be chance. Against 183 pKa values of complexes and oxoacids that were measured, or follow from measured constants, ωB97M-V's values with 12 outer waters were 1.6 powers of ten off on average (26% of their mean size), with a mean error of −0.3. The other methods' average misses were: PBE0-D3(BJ) 2.2, r²SCAN-D4 2.6, CCSD(T) 2.1 (on 81). Between like-charged cases that differ only in the ion or the ligand, the 1548 changes were off by 55% of their measured mean size, and 90% of the 1221 of a power of ten or more had the right sign. Within one oxidation state, the 563 changes were off by 80% of their measured mean size, and 85% of the 362 of a power of ten or more had the right sign. The check of ωB97M-V, whose marks were 2 powers of ten, 50% and 85%, was missed. "], "members": [{"member": "n = 1", "note": "[Zr(H₃SiO₄)(OH)₃(H₂O)₂] ⇌ [Zr(H₃SiO₄)(OH)₄(H₂O)]⁻ + H⁺.", "ωB97M-V": 10.6, "PBE0-D3(BJ)": 9.5, "r²SCAN-D4": 9.2, "CCSD(T)": 11.2}, {"member": "n = 2", "note": "[Zr(H₃SiO₄)₂(OH)₂(H₂O)₃] ⇌ [Zr(H₃SiO₄)₂(OH)₃(H₂O)]⁻ + H₂O + H⁺.", "ωB97M-V": 7.3, "PBE0-D3(BJ)": 4.3, "r²SCAN-D4": 4.6}], "agreement": {"margin": 0.5, "all methods": {"on_each_member's_sign": {"agree": 2, "disagree": 0}, "on_each_pair's_order": {"agree": 1, "disagree": 0}}, "PBE0-D3(BJ) against ωB97M-V": {"on_each_member's_sign": {"agree": 2, "disagree": 0}, "on_each_pair's_order": {"agree": 1, "disagree": 0}, "mean_difference": -2.05, "mean_absolute_difference_as_percent_of_the_mean_size": 22.9, "mean_absolute_difference_in_changes_between_members_as_percent_of_their_mean_size": 57.6}, "r²SCAN-D4 against ωB97M-V": {"on_each_member's_sign": {"agree": 2, "disagree": 0}, "on_each_pair's_order": {"agree": 1, "disagree": 0}, "mean_difference": -2.05, "mean_absolute_difference_as_percent_of_the_mean_size": 22.9, "mean_absolute_difference_in_changes_between_members_as_percent_of_their_mean_size": 39.4}}}, {"quantity": "pKa, with no outer waters", "methods_and_checks": ["Single points in def2-TZVPD and SMD water, with any CCSD(T) in a local approximation (DLPNO) and near its basis limit, on B3LYP-D4's structures and vibrations of the lowest forms that a learned potential proposed, at 25 °C. Each species' form was chosen by ωB97M-V, allowing for outer waters, and so needn't be its lowest without them, or in another method. Against 184 pKa values of complexes and oxoacids that were measured, or follow from measured constants, ωB97M-V's values with no outer waters were 3.7 powers of ten off on average (61% of their mean size), with a mean error of −1.6. The other methods' average misses were: PBE0-D3(BJ) 3.7, r²SCAN-D4 3.6, LC-ωPBE-D3(BJ) 3.8, CCSD(T) 4.3 (on 98). Between like-charged cases that differ only in the ion or the ligand, the 1583 changes were off by 91% of their measured mean size, and 87% of the 1256 of a power of ten or more had the right sign. Within one oxidation state, the 564 changes were off by 118% of their measured mean size, and 85% of the 363 of a power of ten or more had the right sign. The check of ωB97M-V, whose marks were 2 powers of ten, 50% and 85%, was missed. "], "members": [{"member": "n = 1", "note": "[Zr(H₃SiO₄)(OH)₃(H₂O)₂] ⇌ [Zr(H₃SiO₄)(OH)₄(H₂O)]⁻ + H⁺.", "ωB97M-V": 7.5, "PBE0-D3(BJ)": 10.3, "r²SCAN-D4": 8.7, "LC-ωPBE-D3(BJ)": 10.5, "CCSD(T)": 9.8}, {"member": "n = 2", "note": "[Zr(H₃SiO₄)₂(OH)₂(H₂O)₃] ⇌ [Zr(H₃SiO₄)₂(OH)₃(H₂O)]⁻ + H₂O + H⁺.", "ωB97M-V": 3.0, "PBE0-D3(BJ)": 5.1, "r²SCAN-D4": 4.5, "LC-ωPBE-D3(BJ)": 5.3}], "agreement": {"margin": 0.5, "all methods": {"on_each_member's_sign": {"agree": 2, "disagree": 0}, "on_each_pair's_order": {"agree": 1, "disagree": 0}}, "PBE0-D3(BJ) against ωB97M-V": {"on_each_member's_sign": {"agree": 2, "disagree": 0}, "on_each_pair's_order": {"agree": 1, "disagree": 0}, "mean_difference": 2.45, "mean_absolute_difference_as_percent_of_the_mean_size": 46.7, "mean_absolute_difference_in_changes_between_members_as_percent_of_their_mean_size": 15.6}, "r²SCAN-D4 against ωB97M-V": {"on_each_member's_sign": {"agree": 2, "disagree": 0}, "on_each_pair's_order": {"agree": 1, "disagree": 0}, "mean_difference": 1.35, "mean_absolute_difference_as_percent_of_the_mean_size": 25.7, "mean_absolute_difference_in_changes_between_members_as_percent_of_their_mean_size": 6.7}, "LC-ωPBE-D3(BJ) against ωB97M-V": {"on_each_member's_sign": {"agree": 2, "disagree": 0}, "on_each_pair's_order": {"agree": 1, "disagree": 0}, "mean_difference": 2.65, "mean_absolute_difference_as_percent_of_the_mean_size": 50.5, "mean_absolute_difference_in_changes_between_members_as_percent_of_their_mean_size": 15.6}}}]}